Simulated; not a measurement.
{"formula": "MgZn7Se8", "space_group": "F-43m", "property": "a dopant's or impurity's charge states, levels and formation energy", "of": {"defect": "W on Mg's site"}, "series": ["Guests on Mg's site in MgZn7Se8 (F-43m)", "W on Mg's site in different crystals"], "results": {"r²SCAN": {"method": {"name": "r²SCAN supercell at one k-point, searched from several starting structures in PBEsol, corrected for its size, and set against HSE06's band edges, with the energies of the states that are stable or nearly so from a larger supercell of 128 atoms", "program": "VASP 6.6.1 for the supercells and the alignment of the band edges, and our DFT code for the host's permittivities, gap in HSE06 and competing phases, with our own scripts for the search, the relaxations and the size correction", "known_error": "As it's run here, against 33 measured levels of 4d and 5d metals on a site (21 in Si or Ge), this method was 0.18 eV off on average, or 14% of the gap (35% at worst), and mostly too high, where guessing mid-gap is 26% off. Any that it didn't find in the gap (5) count as at its edge. That passed our mark. The tests of the method as it's run here weren't blind: the calculation, and our rules for which values count, were refined after results on those cases had been seen, though nothing was fitted to them. Formation energies were checked only for 8 interstitial 3d metals in Si, and were 0.43 eV (16%) from measured ones on average, and mostly too low.", "formation_energies": "They are VASP's, all lowered by 0.09 eV, which is our DFT code's difference from it on single points at a charge of +2, each with its own elements. That is because VASP's PAW files here are lighter."}, "values": {"host_band_gap_in_HSE06_eV": 2.5, "stable_charges": [2, 1, 0], "transition_levels": [{"charges": "+2/+1", "above_valence_band_eV": 1.43, "below_conduction_band_eV": 1.06}, {"charges": "+1/0", "above_valence_band_eV": 2.07, "below_conduction_band_eV": 0.43}], "formation_energy_with_fermi_level_at_valence_band_top_eV": {"+4": 0.89, "+3": 0.61, "+2": 0.53, "+1": 1.97, "0": 4.03, "-1": 6.82}, "formation_energy_with_fermi_level_in_mid_gap_eV": 3.03, "growth_for_these_energies": {"favours_the_defect": "most", "chemical_potentials_from_elements_at_0_K_eV": {"W": 0.0, "Mg": -2.03}, "in_equilibrium_with": ["the phases into which the crystal would decompose, in its place", "elemental W", "solid WSe₂ from the Materials Project", "solid MgSe from the Materials Project"]}, "unpaired_electrons": {"+2": 2, "+1": null, "0": null}, "capture_of_a_carrier": {"charge_before": 1, "captures": "hole", "zero_phonon_line_eV": 1.43, "relaxation_energy_eV": 0.42, "mean_phonon_energy_meV": 21, "huang_rhys_factor": 20.0, "classical_barrier_to_nonradiative_capture_eV": 0.61, "emission_peak_if_radiative_eV": 1.01, "emission_width_at_300_K_eV": 0.36}}, "bader_charges": {"method": "Bader's partition of r²SCAN's density in our DFT code, on VASP's structures and spins, in units of e. They are usually much smaller than formal charges.", "by_the_cell's_charge": {"+2": {"guest": 1.36, "atom_that_it_replaces": 1.64, "nearest_neighbours": [{"element": "Se", "count": 4, "mean_charge": -0.76, "in_the_perfect_crystal": -1.04}]}, "+1": {"guest": 1.19, "atom_that_it_replaces": 1.64, "nearest_neighbours": [{"element": "Se", "count": 4, "mean_charge": -0.81, "in_the_perfect_crystal": -1.04}]}, "0": {"guest": 0.97, "atom_that_it_replaces": 1.64, "nearest_neighbours": [{"element": "Se", "count": 4, "mean_charge": -0.82, "in_the_perfect_crystal": -1.04}]}}}, "second_code": {"method": "Our DFT code repeated the stable states in r²SCAN as single points on VASP's structures and spins, with its own PAW files and its own energies of the elements. It then searched each for a lower electronic state, with the spin free and the atoms held. The structures, the band edges, any change in a larger supercell and any hydrogen-like estimate are taken from the first calculation, so those aren't checked.", "levels_above_valence_band": {"(+2/+1)": {"VASP_eV": 1.43, "dft_eV": 1.44, "difference_as_percent_of_the_gap": 0.0}, "(+1/0)": {"VASP_eV": 2.07, "dft_eV": 2.11, "difference_as_percent_of_the_gap": 1.9}}, "formation_energy_from_the_elements_in_mid_gap": {"VASP_eV": 5.14, "dft_eV": 5.06, "difference_as_percent": -1.7}, "search_by_charge": {"+2": "It found no state more than 0.05 eV lower.", "+1": "It found no state more than 0.05 eV lower.", "0": "It found no state more than 0.05 eV lower."}}}, "HSE06": {"method": {"name": "HSE06 supercell at one k-point, with the atoms relaxed from where r²SCAN left them after a search in PBEsol, and also from where the other hybrid did, and corrected for its size, with r²SCAN's changes of energy in a larger supercell of 128 atoms", "program": "Our DFT code, after the semilocal runs in VASP 6.6.1, with our own scripts for the search, the relaxations and the size correction", "known_error": "As it's run here, against 33 measured levels of 4d and 5d metals on a site (21 in Si or Ge), this method was 0.12 eV off on average, or 10% of the gap (32% at worst), and mostly too high, where guessing mid-gap is 26% off. Any that it didn't find in the gap (6) count as at its edge. That passed our mark. The tests of the method as it's run here weren't blind: the calculation, and our rules for which values count, were refined after results on those cases had been seen, though nothing was fitted to them."}, "values": {"host_band_gap_eV": 2.5, "stable_charges": [2, 1, 0], "transition_levels": [{"charges": "+2/+1", "above_valence_band_eV": 1.31, "below_conduction_band_eV": 1.18}, {"charges": "+1/0", "above_valence_band_eV": 1.99, "below_conduction_band_eV": 0.51}], "capture_of_a_carrier": {"charge_before": 1, "captures": "hole", "zero_phonon_line_eV": 1.31, "relaxation_energy_eV": 0.46, "mean_phonon_energy_meV": 21, "huang_rhys_factor": 21.5, "classical_barrier_to_nonradiative_capture_eV": 0.4, "emission_peak_if_radiative_eV": 0.85, "emission_width_at_300_K_eV": 0.37}}, "second_code": {"method": "For a random sample, VASP repeated this study in HSE06 with its own PAW files, from the same structures of r²SCAN's, which it relaxed. It shares the host's gap, the step from the supercell's k-point to the valence-band top, the permittivity and r²SCAN's changes in a larger supercell. It tried only the spins that r²SCAN had, and made no search for a lower state.", "levels_above_valence_band": {"(+2/+1)": {"dft_eV": 1.31, "VASP_eV": 1.29, "difference_as_percent_of_the_gap": -0.8}, "(+1/0)": {"dft_eV": 1.99, "VASP_eV": 1.98, "difference_as_percent_of_the_gap": -0.4}}, "formation_energy_from_the_elements_in_mid_gap": {"dft_eV": 5.07, "VASP_eV": 5.21, "difference_as_percent": 2.7}}}, "DD-RSH-CAM": {"method": {"name": "DD-RSH-CAM supercell at one k-point, with the atoms relaxed from where r²SCAN left them after a search in PBEsol, and also from where the other hybrid did, and corrected for its size, with r²SCAN's changes of energy in a larger supercell of 128 atoms", "program": "Our DFT code, after the semilocal runs in VASP 6.6.1, with our own scripts for the search, the relaxations and the size correction", "known_error": "As it's run here, against 31 measured levels of 4d and 5d metals on a site (21 in Si or Ge), this method was 0.17 eV off on average, or 13% of the gap (32% at worst), and mostly too high, where guessing mid-gap is 25% off. Any that it didn't find in the gap (6) count as at its edge. That passed our mark. It gave no value for 2 more. The tests of the method as it's run here weren't blind: the calculation, and our rules for which values count, were refined after results on those cases had been seen, though nothing was fitted to them."}, "values": {"host_band_gap_eV": 3.2, "stable_charges": [2, 1, 0, -1], "transition_levels": [{"charges": "+2/+1", "above_valence_band_eV": 1.54, "below_conduction_band_eV": 1.66}, {"charges": "+1/0", "above_valence_band_eV": 2.26, "below_conduction_band_eV": 0.94}, {"charges": "0/-1", "above_valence_band_eV": 3.1, "below_conduction_band_eV": 0.1}], "capture_of_a_carrier": {"charge_before": 2, "captures": "electron", "zero_phonon_line_eV": 1.66, "relaxation_energy_eV": 0.41, "mean_phonon_energy_meV": 23, "huang_rhys_factor": 17.7, "classical_barrier_to_nonradiative_capture_eV": 0.95, "emission_peak_if_radiative_eV": 1.25, "emission_width_at_300_K_eV": 0.36}}, "second_code": {"method": "For a random sample, VASP repeated this study in DD-RSH-CAM with its own PAW files, from the same structures of r²SCAN's, which it relaxed. It shares the host's gap, the step from the supercell's k-point to the valence-band top, the permittivity and r²SCAN's changes in a larger supercell. It tried only the spins that r²SCAN had, and made no search for a lower state."}}}, "agreement": "The functionals r²SCAN, HSE06 and DD-RSH-CAM agree that this defect can turn positive (a donor level), but not on whether it can also turn negative (an acceptor level): in r²SCAN and HSE06 it is stable at a charge of +2, +1 and 0; in DD-RSH-CAM at +2, +1, 0 and −1. A level counts here however deep it is, and needn't dope the crystal. Of the levels that can be compared, (+1/0) differs most: r²SCAN, HSE06 and DD-RSH-CAM put it 83%, 80% and 71% of the way up their gaps, and differ by 12% of the gap. These results aren't independent: the hybrids start from r²SCAN's structures and spins, or from each other's, and try no other charge, and r²SCAN takes HSE06's band edges. At a charge of 0 their spins differ, with a net moment of 0 μB in r²SCAN, 4 μB in HSE06 and 4 μB in DD-RSH-CAM.", "formation_energy_from_the_elements_in_mid_gap": {"about": "The guest comes from its element at 0 K, and any atom that it replaces returns to its own, so no compound limits their chemical potentials. The Fermi level is in the middle of HSE06's gap, and each method has its own lowest charge there. The elements have r²SCAN's structures and magnetic orders in each method, but for weak moments and moves worth under 0.05 eV, and any change that r²SCAN found in a larger supercell is added in each. Unless it's noted otherwise, the r²SCAN and rev-vdW-DF2 values are VASP's, shifted by our DFT code's difference from it on single points in r²SCAN. The HSE06 value comes from the same code and supercells as its levels, with no dispersion forces. The rev-vdW-DF2 value comes from single points in VASP on r²SCAN's structures and spins, at each charge within 0.5 eV of the lowest in r²SCAN. HSE06's and rev-vdW-DF2's formation energies haven't been checked against measurements. HSE06's value rests on elemental W, and a hybrid is poorly suited to a metal with partly filled d bands.", "r²SCAN": {"program": "VASP, shifted towards our DFT code", "charge": 2, "energy_eV": 5.06}, "HSE06": {"program": "our DFT code", "charge": 2, "energy_eV": 5.07, "by_charge_with_fermi_level_at_valence_band_top_eV": {"+2": 2.57, "+1": 3.89, "0": 5.87}}, "rev-vdW-DF2": {"program": "VASP, shifted towards our DFT code", "charge": 2, "energy_eV": 5.11}, "agreement": {"on_the_sign": "they agree", "spread_eV": 0.05, "spread_as_percent_of_the_mean_size": 1}}, "explaining_quantities": {"about": "These are for the first supercell, and the charges that came out stable, except those whose energy is only an estimate. Each functional relaxes from the last one's structure, and stops once it's predicted to gain under 8 meV more (16 in r²SCAN, after its first step), so distances may be a few hundredths of an Å off its own minimum, or still the last one's. One k-point can split bonds that should be equal, by as much as 6% for a soft centre in a narrow gap, and so a splitting of that size doesn't show a real distortion. A guest's move off its site may be false too. Orbitals are Kohn–Sham ones at the supercell's one k-point, which misses the band edges, and count from that functional's own valence-band top with no correction for the cell's charge, so they aren't transition levels. The nearest atoms needn't all be bonded.", "host_band_edges_on_r²SCAN's_structure_with_the_mean_potentials_aligned": {"r²SCAN": {"valence_band_top_eV": 0.0, "conduction_band_bottom_eV": 1.95}, "HSE06": {"valence_band_top_eV": -0.34, "conduction_band_bottom_eV": 2.16}}, "host_static_permittivity_in_r²SCAN_principal_values": [9.2, 9.2, 9.2], "r²SCAN": {"moments_and_shares": "within VASP's atomic spheres", "nearest_atoms_of_the_replaced_atom_Å": {"Se": [2.52, 2.52, 2.52, 2.52]}, "by_charge": {"+2": {"nearest_atoms_Å": {"Se": [2.42, 2.42, 2.42, 2.42]}, "guest_off_its_site_Å": 0.02, "largest_move_of_a_host_atom_Å": 0.12, "the_cell's_moment_μB": 2, "moment_on_the_guest_μB": 1.57, "highest_filled_orbital": {"eV": 0.16, "percent_on_the_guest": 55}, "lowest_empty_orbital": {"eV": 1.68, "percent_on_the_guest": 74}}, "+1": {"is_settled": false, "nearest_atoms_Å": {"Se": [2.47, 2.49, 2.49, 2.49]}, "guest_off_its_site_Å": 0.18, "largest_move_of_a_host_atom_Å": 0.13, "the_cell's_moment_μB": 3, "moment_on_the_guest_μB": 2.28, "highest_filled_orbital": {"eV": 1.28, "percent_on_the_guest": 63}, "lowest_empty_orbital": {"eV": 2.04, "percent_on_the_guest": 68}}, "0": {"is_settled": false, "nearest_atoms_Å": {"Se": [2.45, 2.45, 2.45, 2.46]}, "guest_off_its_site_Å": 0.01, "largest_move_of_a_host_atom_Å": 0.08, "the_cell's_moment_μB": 0, "highest_filled_orbital": {"eV": 1.86, "percent_on_the_guest": 76}, "lowest_empty_orbital": {"eV": 2.67, "percent_on_the_guest": 25}}}}, "HSE06": {"moments_and_shares": "Hirshfeld's and Voronoi's, in our DFT code", "nearest_atoms_of_the_replaced_atom_Å": {"Se": [2.52, 2.52, 2.52, 2.52]}, "by_charge": {"+2": {"nearest_atoms_Å": {"Se": [2.43, 2.44, 2.44, 2.44]}, "guest_off_its_site_Å": 0.02, "largest_move_of_a_host_atom_Å": 0.11, "the_cell's_moment_μB": 2, "moment_on_the_guest_μB": 1.53, "highest_filled_orbital": {"eV": 0.06, "percent_on_the_guest": 36}, "lowest_empty_orbital": {"eV": 2.26, "percent_on_the_guest": 48}}, "+1": {"nearest_atoms_Å": {"Se": [2.47, 2.49, 2.49, 2.49]}, "guest_off_its_site_Å": 0.2, "largest_move_of_a_host_atom_Å": 0.15, "the_cell's_moment_μB": 3, "moment_on_the_guest_μB": 2.27, "highest_filled_orbital": {"eV": 1.2, "percent_on_the_guest": 47}, "lowest_empty_orbital": {"eV": 2.62, "percent_on_the_guest": 52}}, "0": {"nearest_atoms_Å": {"Se": [2.51, 2.52, 2.57, 2.58]}, "guest_off_its_site_Å": 0.2, "largest_move_of_a_host_atom_Å": 0.18, "the_cell's_moment_μB": 4, "moment_on_the_guest_μB": 2.99, "highest_filled_orbital": {"eV": 1.87, "percent_on_the_guest": 53}, "lowest_empty_orbital": {"eV": 2.94, "percent_on_the_guest": 53}}}}, "DD-RSH-CAM": {"moments_and_shares": "Hirshfeld's and Voronoi's, in our DFT code", "nearest_atoms_of_the_replaced_atom_Å": {"Se": [2.51, 2.51, 2.51, 2.51]}, "by_charge": {"+2": {"nearest_atoms_Å": {"Se": [2.42, 2.42, 2.42, 2.42]}, "guest_off_its_site_Å": 0.02, "largest_move_of_a_host_atom_Å": 0.11, "the_cell's_moment_μB": 2, "moment_on_the_guest_μB": 1.57, "highest_filled_orbital": {"eV": -0.04, "percent_on_the_guest": 29}, "lowest_empty_orbital": {"eV": 2.77, "percent_on_the_guest": 47}}, "+1": {"nearest_atoms_Å": {"Se": [2.5, 2.5, 2.5, 2.5]}, "guest_off_its_site_Å": 0.21, "largest_move_of_a_host_atom_Å": 0.19, "the_cell's_moment_μB": 3, "moment_on_the_guest_μB": 2.36, "highest_filled_orbital": {"eV": 1.12, "percent_on_the_guest": 46}, "lowest_empty_orbital": {"eV": 3.13, "percent_on_the_guest": 52}}, "0": {"nearest_atoms_Å": {"Se": [2.52, 2.53, 2.53, 2.54]}, "guest_off_its_site_Å": 0.07, "largest_move_of_a_host_atom_Å": 0.1, "the_cell's_moment_μB": 4, "moment_on_the_guest_μB": 3.03, "highest_filled_orbital": {"eV": 1.87, "percent_on_the_guest": 51}, "lowest_empty_orbital": {"eV": 3.53, "percent_on_the_guest": 50}}, "-1": {"nearest_atoms_Å": {"Se": [2.51, 2.51, 2.66, 2.7]}, "guest_off_its_site_Å": 0.48, "largest_move_of_a_host_atom_Å": 0.28, "the_cell's_moment_μB": 5, "moment_on_the_guest_μB": 3.63, "highest_filled_orbital": {"eV": 2.33, "percent_on_the_guest": 48}, "lowest_empty_orbital": {"eV": 4.04, "percent_on_the_guest": 2}}}}}, "structure": {"host": {"relaxed_in": "r²SCAN", "relaxed_by": "our DFT code", "cell": {"a": 11.404}, "sites": [["Mg", "4a", 0, 0, 0], ["Zn", "4b", 0.5, 0.5, 0.5], ["Zn", "24g", 0.0001, 0.25, 0.25], ["Se", "16e", 0.128, 0.128, 0.128], ["Se", "16e", 0.6251, 0.6251, 0.6251]], "starting_structure": "an ordered model of a disordered alloy, made by putting other elements into a structure from the Materials Project or the Crystallography Open Database and relaxing it with the learned potential PET-OMat"}, "defect_in_r²SCAN": {"supercell_vectors_Å": [[0.0, 11.404, 0.0], [-11.404, 0.0, 0.0], [0.0, 0.0, 11.404]], "the_16_nearest_atoms_from_the_guest_by_charge_Å": {"+2": [["Se", -1.4, -1.4, 1.4], ["Se", 1.39, 1.39, 1.42], ["Se", 1.39, -1.42, -1.39], ["Se", -1.42, 1.39, -1.39], ["Zn", 2.87, 0.05, -2.87], ["Zn", 0.05, 2.87, -2.87], ["Zn", 2.87, 2.87, -0.05], ["Zn", -0.09, 2.87, 2.91], ["Zn", 2.87, -0.09, 2.91], ["Zn", -2.91, 2.87, 0.09], ["Zn", 2.87, -2.91, 0.09], ["Zn", -0.09, -2.91, -2.87], ["Zn", -2.91, -0.09, -2.87], ["Zn", -2.9, 0.06, 2.9], ["Zn", 0.06, -2.9, 2.9], ["Zn", -2.9, -2.9, -0.06]], "+1, not settled": [["Se", -1.43, -1.43, 1.43], ["Se", 1.52, 1.52, 1.25], ["Se", 1.52, -1.25, -1.52], ["Se", -1.25, 1.52, -1.52], ["Zn", -2.81, -2.81, -0.14], ["Zn", 0.14, -2.81, 2.81], ["Zn", -2.81, 0.14, 2.82], ["Zn", -2.74, 2.94, -0.08], ["Zn", 2.95, -2.74, -0.07], ["Zn", 0.08, 2.95, 2.74], ["Zn", -2.74, 0.08, -2.95], ["Zn", 0.08, -2.74, -2.95], ["Zn", 2.95, 0.08, 2.74], ["Zn", 2.98, 2.98, -0.15], ["Zn", 2.98, 0.16, -2.98], ["Zn", 0.16, 2.98, -2.98]], "0, not settled": [["Se", 1.42, 1.42, 1.4], ["Se", 1.42, -1.4, -1.42], ["Se", -1.4, 1.42, -1.42], ["Se", -1.42, -1.42, 1.42], ["Zn", 0.0, 2.84, 2.84], ["Zn", 2.85, 0.0, 2.83], ["Zn", -2.84, 0.0, -2.84], ["Zn", -2.84, 2.84, 0.0], ["Zn", 0.0, -2.84, -2.84], ["Zn", 2.85, -2.84, 0.0], ["Zn", -2.85, -2.85, -0.02], ["Zn", 0.02, -2.85, 2.85], ["Zn", -2.85, 0.02, 2.85], ["Zn", 0.02, 2.85, -2.85], ["Zn", 2.85, 0.01, -2.85], ["Zn", 2.86, 2.85, -0.01]]}}}, "notes": {"on all the methods": ["Charges from +4 to −2 were calculated, in a supercell of 64 atoms whose images lie 11.4 Å apart. There, at one mean-value k-point, away from Γ, VASP relaxed 46 defect structures with PBEsol, and then, with r²SCAN, the best at each charge that the defect held. A relaxation stops, often at its first step in the second functional, once it is predicted to gain under 4 meV more in the first or 8 meV in the second (16 after its first step), and that gain is counted. One that runs out of steps may have up to 50 meV left. The size correction (after Kumagai and Oba) uses a static permittivity of 9.2. Of the structures in PBEsol, 20 began from random distortions, at charges of +4, +3, +2, +1 and 0. Where PBEsol left other forms near the best there, the lowest few were relaxed in r²SCAN too. That stage found no clearly lower state that is counted. Afterwards the best structure was relaxed again in r²SCAN with another net moment: 2 μB at 0, 4 μB at 0, 3 μB at −1 and 5 μB at −1. Such starting structures were picked by the spins that a hybrid or a second code had found in a first pass, by close d orbitals, or by the next charge's new spin. That gave a lower state, in the first supercell by 0.29 eV at −1 (from 1 to 5 μB).", "Only the nearest neighbours are listed, so longer bonds may be left out.", "Every value leaves out spin–orbit coupling, which in r²SCAN narrows the host's gap by 0.12 eV (6%). It is strong in the 5d shell of W, so any level or spin that involves that shell is less sure.", "The host was relaxed with its symmetry kept. On a coarser k-mesh that both codes took, VASP's gap with the supercell's PAW files differs from our DFT code's in HSE06 by −0.019 eV (−0.7%), and in DD-RSH-CAM by −0.023 eV (−0.7%).", "DD-RSH-CAM's share of exact exchange comes from the electronic permittivity in r²SCAN, and wasn't made self-consistent. Fitted to the screening in the random-phase approximation on r²SCAN's bands, its inverse range is 1.22 Å⁻¹.", "The search can still miss a lower structure. In 91 settled defects of a random sample, twelve further random starting structures at each charge that they held lowered the least energy at some Fermi level by over 0.1 eV in 11, in r²SCAN's first supercell. The median of those falls was 0.4 eV (17% of the gap), and the largest 1.9 eV. Counting unstable charges too, 27 of 424 states fell by over 0.1 eV. This record's values include no such further random structures.", "To scale any error here, 0.1 eV is 4% of this crystal's gap in HSE06. The tests and other runs of ours that the methods' notes cite mostly used earlier builds of the programs."], "on r²SCAN": ["At a charge of 0, HSE06's search found another spin lower, by up to 0.29 eV. That may not have been run or counted in r²SCAN, so its energy there may be too high, and a level wrong or missing.", "Aligned by the mean electrostatic potential, HSE06's valence-band top lies 0.34 eV below r²SCAN's, and its conduction-band bottom 0.20 eV above r²SCAN's, whose gap is 1.95 eV with the supercell's settings. Unless it is said below, a deep level stays put while those edges move, so its depth changes by that edge's shift.", "With r²SCAN, VASP also relaxed the states that are stable or nearly so in a larger supercell, of 128 atoms whose images lie 16.1 Å apart, and corrected them likewise. That changed their energies by +0.25 eV at +4, +0.16 eV at +3, +0.10 eV at +2, +0.09 eV at +1, 0.00 eV at 0 and 0.00 eV at −1. The results include those changes, while the structures and the relaxation that follows a capture are the first cell's. Any other charge takes the change of the nearest one that was repeated. Counting from the valence-band top, the first cell alone gave (+2/+1) at 1.44 eV; (+1/0) at 2.16 eV.", "No negative state was found to be stable in the gap (though the crossing (0/−1) lies only 0.29 eV inside the conduction band).", "At a charge of +2, with two unpaired electrons and 90% of the atoms' spin on one W, it has 4 Se at 2.42 Å, where Mg had 4 Se at 2.53 Å. At a charge of +1, with three unpaired electrons and 90% of the atoms' spin on one W, it has 4 Se at 2.49 Å, where Mg had 4 Se at 2.53 Å. At a charge of 0, it has 4 Se at 2.45 Å, where Mg had 4 Se at 2.53 Å.", "These energies put the crystal 8 meV per atom above its competing phases of other formulas, which is within the functional's error, so it is taken as level with them, which narrows the chemical potentials' range or fixes them.", "At a charge of +1 the defect can capture a hole from the valence-band top, which frees 1.43 eV. The atoms then move, by 4.3 amu^½ Å in mass-weighted distance, and give 0.42 eV to phonons, so the emission peaks at 1.01 eV. Of that relaxation, 0.10 eV is the correction for the cell's size, mostly for the ions' polarisation beyond it. The motion and its forces are only those within the cell. By the forces that set off that motion, the phonons' mean energy is 21 meV, and so the Huang–Rhys factor is 20. That makes the band 0.22 eV wide at half its height in the cold, and 0.36 eV at 300 K. The two states' parabolas cross 0.61 eV up, which is the classical barrier to capture without light. Any error in HSE06's gap passes into these energies. Stiff modes rule the phonons' mean energy, so the Huang–Rhys factor is a lower bound. This isn't the light of a transition within W's own d or f shells, which wasn't calculated. In our tests of an earlier version of this method in GaN, emission peaks were 0.15 to 0.9 eV too low, or 4 to 26% of its gap.", "Where W has a partly filled d or f shell, its levels are less sure, since r²SCAN misplaces such a shell. The spin isn't settled, since in the first supercell, with one unpaired electron the charge of +1 lies only about 0.06 eV higher than with three; and with four unpaired electrons the charge of 0 lies only about 0.01 eV higher than with none.", "With the Fermi level at the valence-band top, the formation energy is 10.90 eV at a charge of −2. By these runs that charge is never stable, and in a larger cell the defect may not keep it.", "The size correction reaches 2.5 eV in the first supercell, so the energy at a charge of +4 is less sure. HSE06 often makes so wide a gap too narrow, by a few tenths of an eV or, in the widest, by over 2 eV, so levels may lie further from one edge or both than is given, and one just inside the true gap may be missed. The edges' error also passes into the formation energies of charged states, and of those with a shallow or localised carrier.", "The chemical potentials rest on energies at 0 K in r²SCAN, by our DFT code, of the elements, the host and any competing phases, each relaxed within its symmetry and searched for lower magnetic states in small cells. Those phases were picked from lists of known and predicted crystals by earlier calculations and learned potentials' estimates, so one may have been missed. Unmeasured cells that seem to be only the host with a little of the guest weren't counted."], "on HSE06": ["Our DFT code then relaxed the perfect cell and 15 of the defect's structures in HSE06, on the same lattice. The perfect cell's atoms hardly moved. The valence-band top and the gap of 2.50 eV are HSE06's by our DFT code for the crystal's own cell, whose atoms were relaxed likewise, but on a k-mesh and with its symmetry kept. That hardly changed the gap.", "At each structure's end our DFT code searched for a lower electronic state, with the net spin free. The atoms were held in that search, so it can miss a state that is lower only once they have moved. At a charge of 0 the state that counts is that search's, with four unpaired electrons, and lies 0.29 eV below the state with two unpaired electrons from which the search began, which is part of its gain on relaxing. At a charge of −1 the state that counts is that search's, with five unpaired electrons, and lies 0.52 eV below the state with three unpaired electrons from which the search began, which is part of its gain on relaxing. At a charge of −2 it found a state 0.16 eV lower, with a net moment of 4.0 μB, which isn't counted, since a carrier is in a band or a wide orbital there, which gains too much by exchange with itself in so small a cell.", "At a charge of 0 the defect was also relaxed from the structure and spin that it has in DD-RSH-CAM, which gave no clearly lower state that it holds tightly.", "With r²SCAN, VASP also relaxed the states that are stable or nearly so in a larger supercell, of 128 atoms whose images lie 16.1 Å apart, and corrected them likewise. That changed their energies by +0.25 eV at +4, +0.16 eV at +3, +0.10 eV at +2, +0.09 eV at +1, 0.00 eV at 0 and 0.00 eV at −1. HSE06 wasn't run in that cell, and its energies at those charges are given the same changes. Any other charge takes the change of the nearest one that was repeated.", "As the Fermi level rises through the gap, the defect's charge goes from +2 to +1, then 0. (+2/+1) lies 1.31 eV above the valence-band top and 1.18 eV below the conduction-band bottom. (+1/0) lies 1.99 eV above the valence-band top and 0.51 eV below the conduction-band bottom. No negative state was found to be stable in the gap (though the crossing (0/−1) lies only 0.26 eV inside the conduction band).", "Counting from the valence-band top, the study from r²SCAN's energies, in the same gap, has (+2/+1) at 1.43 eV; (+1/0) at 2.07 eV.", "At a charge of +2, with two unpaired electrons and 77% of the atoms' spin on one W, it has 4 Se at 2.44 Å, where Mg had 4 Se at 2.53 Å. At a charge of +1, with three unpaired electrons and 76% of the atoms' spin on one W, it has 4 Se at 2.49 Å, where Mg had 4 Se at 2.53 Å. At a charge of 0, with four unpaired electrons and 75% of the atoms' spin on one W, it has 4 Se at 2.51 to 2.58 Å, where Mg had 4 Se at 2.53 Å.", "The defect's own relaxation in HSE06 gained 0.04 eV at +4, 0.01 eV at +3, 0.00 eV at +2, 0.01 eV at +1, 0.29 eV at 0, 0.59 eV at −1 and 0.01 eV at −2.", "At a charge of +1 the defect can capture a hole from the valence-band top, which frees 1.31 eV. The atoms then move, by 4.6 amu^½ Å in mass-weighted distance, and give 0.46 eV to phonons, so the emission peaks at 0.85 eV. Of that relaxation, 0.10 eV is the correction for the cell's size, mostly for the ions' polarisation beyond it. The motion and its forces are only those within the cell. By the forces that set off that motion, the phonons' mean energy is 21 meV, and so the Huang–Rhys factor is 22. That makes the band 0.23 eV wide at half its height in the cold, and 0.37 eV at 300 K. The two states' parabolas cross 0.40 eV up, which is the classical barrier to capture without light. Any error in HSE06's gap passes into these energies. Stiff modes rule the phonons' mean energy, so the Huang–Rhys factor is a lower bound. This isn't the light of a transition within W's own d or f shells, which wasn't calculated. This hybrid's light, as it's calculated here, wasn't checked against measurement.", "Where W has a partly filled d or f shell, its levels are less sure, since its starting structures and spins come from semilocal functionals, and a hybrid too can misplace such a shell.", "HSE06 often makes so wide a gap too narrow, by a few tenths of an eV or, in the widest, by over 2 eV, so levels may lie further from one edge or both than is given, and one just inside the true gap may be missed."], "on DD-RSH-CAM": ["Our DFT code then relaxed the perfect cell and 15 of the defect's structures in DD-RSH-CAM, on the same lattice. The perfect cell's atoms moved by up to 0.01 Å, which gained 0.02 eV, and the defect's structures were given the same moves beforehand. The valence-band top and the gap of 3.20 eV are DD-RSH-CAM's by our DFT code for the crystal's own cell, whose atoms were relaxed likewise, but on a k-mesh and with its symmetry kept. That hardly changed the gap. DD-RSH-CAM's share of exact exchange falls from 100% at short range to 16% at long range, which is the inverse of the crystal's electronic permittivity, and is half way between at 0.4 Å.", "At each structure's end our DFT code searched for a lower electronic state, with the net spin free. The atoms were held in that search, so it can miss a state that is lower only once they have moved. At a charge of 0 the state that counts is that search's, with four unpaired electrons, and lies 0.30 eV below the state with no net spin from which the search began, which is part of its gain on relaxing. At a charge of −1 the state that counts is that search's, with five unpaired electrons, and lies 0.61 eV below the state with three unpaired electrons from which the search began, which is part of its gain on relaxing. At a charge of −2 it found a state 0.17 eV lower, with a net moment of 4.0 μB, which isn't counted, since a carrier is in a band or a wide orbital there, which gains too much by exchange with itself in so small a cell.", "At a charge of 0 the defect was also relaxed from the structure and spin that it has in HSE06, which gave no clearly lower state that it holds tightly.", "With r²SCAN, VASP also relaxed the states that are stable or nearly so in a larger supercell, of 128 atoms whose images lie 16.1 Å apart, and corrected them likewise. That changed their energies by +0.25 eV at +4, +0.16 eV at +3, +0.10 eV at +2, +0.09 eV at +1, 0.00 eV at 0 and 0.00 eV at −1. DD-RSH-CAM wasn't run in that cell, and its energies at those charges are given the same changes. Any other charge takes the change of the nearest one that was repeated.", "As the Fermi level rises through the gap, the defect's charge goes from +2 to +1, then 0, then −1. (+2/+1) lies 1.54 eV above the valence-band top and 1.66 eV below the conduction-band bottom. (+1/0) lies 2.26 eV above the valence-band top and 0.94 eV below the conduction-band bottom. (0/−1) lies 3.10 eV above the valence-band top and 0.10 eV below the conduction-band bottom.", "Counting from the valence-band top, the study from r²SCAN's energies, in HSE06's gap of 2.5 eV, has (+2/+1) at 1.43 eV; (+1/0) at 2.07 eV. That puts (+2/+1) 1.06 eV and (+1/0) 0.43 eV below HSE06's conduction-band bottom.", "At a charge of +2, with two unpaired electrons and 78% of the atoms' spin on one W, it has 4 Se at 2.42 Å, where Mg had 4 Se at 2.52 Å. At a charge of +1, with three unpaired electrons and 79% of the atoms' spin on one W, it has 4 Se at 2.50 Å, where Mg had 4 Se at 2.52 Å. At a charge of 0, with four unpaired electrons and 76% of the atoms' spin on one W, it has 4 Se at 2.53 Å, where Mg had 4 Se at 2.52 Å. At a charge of −1, with five unpaired electrons and 73% of the atoms' spin on one W, it has 4 Se at 2.51 to 2.70 Å, where Mg had 4 Se at 2.52 Å, and lies 0.5 Å off the site.", "The defect's own relaxation in DD-RSH-CAM gained 0.03 eV at +4, 0.01 eV at +3, 0.01 eV at +2, 0.01 eV at +1, 0.32 eV at 0, 0.73 eV at −1 and 0.15 eV at −2.", "At a charge of +2 the defect can capture an electron from the conduction-band bottom, which frees 1.66 eV. The atoms then move, by 4.7 amu^½ Å in mass-weighted distance, and give 0.41 eV to phonons, so the emission peaks at 1.25 eV. Of that relaxation, 0.08 eV is the correction for the cell's size, mostly for the ions' polarisation beyond it. The motion and its forces are only those within the cell. By the forces that set off that motion, the phonons' mean energy is 23 meV, and so the Huang–Rhys factor is 18. That makes the band 0.23 eV wide at half its height in the cold, and 0.36 eV at 300 K. The two states' parabolas cross 0.95 eV up, which is the classical barrier to capture without light. Any error in DD-RSH-CAM's gap passes into these energies. Stiff modes rule the phonons' mean energy, so the Huang–Rhys factor is a lower bound. This isn't the light of a transition within W's own d or f shells, which wasn't calculated. This hybrid's light, as it's calculated here, wasn't checked against measurement.", "Where W has a partly filled d or f shell, its levels are less sure, since its starting structures and spins come from semilocal functionals, and a hybrid too can misplace such a shell.", "The level (0/−1) lies so near the conduction-band bottom that the charge −1 may not be stable."]}, "run_times": ["HSE06 single point, with a search for lower states, in our DFT code, 2 runs (64 atoms): 245 to 278 s each on 8 vCPUs (AMD EPYC).", "HSE06 relaxation, with a search for lower states, in our DFT code, 16 runs (64 atoms): 144 to 4,327 s each on 8 vCPUs (AMD EPYC, Intel Xeon).", "HSE06 band edges of the host in our DFT code, 2 runs (16 atoms): 53 to 92 s each on 16 vCPUs (Intel Xeon).", "HSE06 relaxation of the host's own cell in our DFT code (16 atoms): 105 s on 8 vCPUs (Intel Xeon).", "DD-RSH-CAM single point, with a search for lower states, in our DFT code, 2 runs (64 atoms): 599 to 4,821 s each on 8 vCPUs (Intel Xeon).", "DD-RSH-CAM relaxation, with a search for lower states, in our DFT code, 17 runs (64 atoms): 550 to 11,301 s each on 8 vCPUs (AMD EPYC, Intel Xeon).", "DD-RSH-CAM band edges of the host in our DFT code, 2 runs (16 atoms): 64 to 142 s each on 16 vCPUs (AMD EPYC, Intel Xeon).", "DD-RSH-CAM relaxation of the host's own cell in our DFT code (16 atoms): 224 s on 8 vCPUs (Intel Xeon).", "HSE06 single point of a reference in our DFT code, 2 runs (1 to 2 atoms): 14 to 37 s each on 8 vCPUs (AMD EPYC, Intel Xeon).", "r²SCAN single point, with a search for lower states, in our DFT code, 4 runs (64 atoms): 57 to 1,060 s each on 8 vCPUs (AMD EPYC, Intel Xeon).", "r²SCAN single point of a reference in our DFT code, 2 runs (1 to 2 atoms): 3 to 8 s each on 8 vCPUs (AMD EPYC, Intel Xeon)."]}